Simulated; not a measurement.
{"formula": "K4UO2(PO4)2", "space_group": "P4_2/nmc", "property": "electric field gradients and quadrupole couplings", "method": {"name": "r²SCAN", "program": "dft", "known_error": "In our tests on 74 crystals, 83 quadrupole couplings of various elements lay typically 10% from the measured ones, and within 25% four times in five, though small ones can be far off."}, "notes": ["The gradients are for atoms at rest. Vzz is the tensor's principal value of largest size. A coupling is the size of eQVzz/h, for the isotope's tabulated quadrupole moment Q (Stone, IAEA, INDC(NDS)-0833, 2021). A site's number counts its element's sites in the structure's order. The gradients are calculated with harder PAW data than usual, which can change the gradients at elements other than U by about a tenth.", "Spin–orbit coupling is left out, which can move the gradients at and beside U. In our tests it moved some heavy elements' by next to nothing, and Bi's in Bi₂Se₃ by over half.", "The remaining notes are on the crystal's structure and ground state.", "Where empty 5f levels set the gap, that in r²SCAN can be far narrower than a hybrid functional's, and we haven't tested it against measurement.", "With spin–orbit coupling a gap in r²SCAN is usually too narrow, so it needn't be nearer the real one than the gap without."], "caution": "Some of these results are doubtful; see the notes after them.", "structure": {"origin_choice": 2, "cell": {"a": 6.901, "c": 11.843}, "sites": [["K", "8g", 0.25, 0.0024, 0.5784], ["U", "2a", 0.75, 0.25, 0.75], ["P", "4d", 0.25, 0.25, 0.331], ["O", "4c", 0.75, 0.25, 0.5961], ["O", "8g", 0.25, 0.0664, 0.902], ["O", "8g", 0.25, 0.075, 0.2457]], "relaxed_in": "r²SCAN", "starting_structure": "a calculated one from the Materials Project"}, "values": {"sites": {"K": {"Vzz_1e21_V_per_m2": 1.47, "asymmetry": 0.37, "isotope": "39K", "quadrupole_coupling_size_MHz": 2.14, "highest_NQR_line_MHz": 1.1}, "U": {"Vzz_1e21_V_per_m2": 94.3, "asymmetry": 0.0, "Vzz_axis": "along c (towards a neighbouring O)"}, "P": {"Vzz_1e21_V_per_m2": -3.6, "asymmetry": 0.93}, "O1": {"Vzz_1e21_V_per_m2": 1.1, "asymmetry": 0.78, "isotope": "17O", "quadrupole_coupling_size_MHz": 0.684, "highest_NQR_line_MHz": 0.188}, "O2": {"Vzz_1e21_V_per_m2": 7.56, "asymmetry": 0.09, "isotope": "17O", "quadrupole_coupling_size_MHz": 4.68, "highest_NQR_line_MHz": 1.4}, "O3": {"Vzz_1e21_V_per_m2": 8.04, "asymmetry": 0.05, "isotope": "17O", "quadrupole_coupling_size_MHz": 4.98, "highest_NQR_line_MHz": 1.49}}}, "ground_state": {"method": "r²SCAN", "program": "dft", "energy_above_hull_meV_per_atom": 0, "magnetic_order": "none"}, "notes_on_the_results": {"notes": ["Where the asymmetry is near 1, Vzz's sign and axis say little."]}, "run_times": {"this_property": ["r²SCAN single point with electric field gradients (34 atoms, 64 k-points, 800 eV cutoff): 27 s on 16 vCPUs (AMD EPYC)."]}}